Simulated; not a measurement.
{"formula": "Bi2Fe4O9", "space_group": "Pbam", "property": "Bader charges", "method": {"name": "r²SCAN+U (U = 2.5 eV on Fe), with Bader's analysis of the density", "program": "our DFT code", "known_error": "In our tests on over 100 crystals, our DFT code's and VASP's mean charges of an element differed by 0.01 e in the median, and by about 0.3 e at most, in perchlorates, where our DFT code's match a calculation with all the electrons."}, "notes": ["Sites are numbered by element in the order of the structure's list, and are given only where an element's atoms differ by 0.05 e or more.", "A Bader charge is not an oxidation state: in a salt it's usually smaller, and in an alloy it also counts how the atoms share the space.", "Our own script averages the atoms' charges, and gives any maximum of the density on a bond between two like atoms of a non-metal or metalloid to those atoms.", "The values leave out spin–orbit coupling.", "The remaining notes are on the crystal's structure and ground state.", "A non-collinear magnetic order, of which none was calculated, may be lower.", "In our tests on oxides, the gap in r²SCAN with a U missed measured ones by 0.5 eV on average, and was about as often too wide as too narrow.", "r²SCAN+U can choose the wrong magnetic order, or give one to a crystal that really has none."], "caution": "The crystal's structure or ground state is in some doubt; see the notes after the results.", "values": {"mean_charges_e": {"Bi": 1.91, "Fe": 1.89, "O": -1.26}, "charges_of_unlike_sites_e": {"Fe1": 1.93, "Fe2": 1.85, "O1": -1.24, "O2": -1.29, "O3": -1.26, "O4": -1.26}, "mean_basin_volumes_Å3": {"Bi": 21.7, "Fe": 8.6, "O": 14.2}}, "structure": {"cell": {"a": 8.034, "b": 8.462, "c": 6.036}, "sites": [["Bi", "4g", 0.1795, 0.3245, 0], ["Fe", "4e", 0, 0, 0.2592], ["Fe", "4h", 0.1474, 0.6638, 0.5], ["O", "2d", 0, 0.5, 0.5], ["O", "4g", 0.1504, 0.0692, 0], ["O", "4h", 0.1339, 0.0932, 0.5], ["O", "8i", 0.1304, 0.7939, 0.2415]], "relaxed_in": "r²SCAN+U (U = 2.5 eV on Fe)", "starting_structure": "a measured one from the Crystallography Open Database"}, "ground_state": {"method": "r²SCAN+U", "program": "our DFT code", "energy_above_hull_meV_per_atom": 0, "magnetic_order": "antiferromagnetic"}, "notes_on_the_results": {"notes": ["The remaining notes are on the crystal's structure and ground state.", "In its magnetic order, a distortion shifts atoms by up to 0.01 Å, which is averaged out in the structure that is given."]}, "run_times": {"this_property": ["Our DFT code, r²SCAN+U single point with Bader charges (60 atoms, 54 k-points, spin-polarised): 11 min on 16 vCPUs (Intel Xeon)."]}}